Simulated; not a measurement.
{"material": "amorphous Ta₇₁Ti₂₃Ba₆ oxide", "nominal_atomic_percent": {"Ba": 1.82, "O": 69.65, "Ta": 21.55, "Ti": 6.98}, "how_its_cells_were_made": "The learned potential PET-MAD-S 1.6 cooled 6 melts of about 102 atoms (starting temperature 4300 to 4500 K) at 94 to 98 K/ps, with its pressure corrected to DFT's, to 45% of their starting temperature, and then to 300 K in a few ps. VASP, in r²SCAN+rVV10 without spin, then relaxed each glass's atoms and volume at 0 K. Springs kept the hot anions from pairing. So fast a quench leaves more disorder than a real glass has, and the composition may really crystallise or unmix.", "cell": "Number 6 of 6. One cell's values scatter about the glass's.", "atoms_in_the_cell": {"Ba": 2, "O": 71, "Ta": 22, "Ti": 7}, "structure": {"method": "A learned potential's quench, last relaxed in r²SCAN+rVV10 by our DFT code.", "cubic_cell_side_angstrom": 11.063, "positions_angstrom": {"Ba": [[6.72, 10.4, 8.54], [7.12, 4.81, 10.79]], "O": [[1.96, 10.54, 5.04], [10.32, 4.37, 6.32], [0.84, 5.52, 8.06], [6.74, 9.62, 1.93], [0.37, 0.16, 8.76], [8.83, 6.33, 5.51], [6.78, 7.21, 3.44], [0.32, 2.54, 9.11], [4.27, 8.69, 1.25], [10.13, 8.55, 4.47], [6.79, 1.13, 6.19], [5.01, 9.66, 3.98], [8.75, 7.21, 10.88], [6.67, 7.75, 7.95], [7.29, 2.31, 0.89], [8.89, 0.89, 2.1], [4.03, 6.95, 3.36], [2.93, 0.88, 7.42], [8.64, 2.65, 7.52], [9.39, 6.09, 8.44], [10.84, 1.08, 0.29], [1.49, 8.05, 3.61], [1.9, 9.27, 7.74], [0.26, 5.4, 10.61], [10.98, 1.74, 6.32], [6.49, 0.78, 3.62], [3.09, 3.43, 2.64], [3.45, 8.39, 5.76], [9.75, 2.93, 3.99], [7.27, 3.91, 5.34], [4.88, 10.48, 6.49], [9.27, 3.32, 10.5], [8.81, 1.02, 9.4], [3.17, 5.3, 5.13], [6.4, 8.53, 10.63], [2.5, 0.86, 1.77], [9.32, 10.81, 7.22], [1.14, 6.62, 5.96], [4.03, 8.98, 9.33], [3.13, 3.88, 8.37], [0.37, 7.89, 9.82], [7.64, 10.97, 0.16], [2.06, 3.4, 5.9], [1.73, 2.86, 0.14], [0.95, 8.54, 1.15], [8.32, 5.07, 2.98], [6.57, 4.62, 7.96], [5.35, 6.39, 1.21], [10.77, 6.45, 2.04], [5.11, 4.42, 3.66], [8.94, 9.39, 9.76], [3.34, 1.58, 10.0], [9.34, 8.99, 1.8], [5.91, 6.19, 5.78], [5.77, 2.05, 8.49], [0.52, 4.76, 4.05], [2.41, 5.79, 1.59], [3.53, 1.52, 4.33], [10.65, 3.59, 1.5], [3.66, 6.35, 7.49], [7.39, 9.47, 5.63], [0.85, 1.89, 3.81], [0.33, 10.67, 2.91], [2.68, 7.25, 10.52], [4.59, 3.92, 0.7], [9.45, 0.02, 4.7], [9.93, 8.19, 7.2], [4.75, 3.06, 6.29], [4.96, 1.16, 1.21], [5.18, 6.21, 9.66], [1.99, 10.32, 10.52]], "Ta": [[10.12, 1.37, 7.91], [1.12, 6.75, 0.59], [3.73, 3.36, 4.73], [8.93, 1.54, 0.11], [5.4, 8.36, 2.77], [2.61, 7.15, 4.74], [10.37, 6.17, 6.85], [4.19, 5.23, 2.14], [3.93, 2.2, 8.27], [6.93, 2.95, 6.9], [7.33, 5.73, 4.59], [5.66, 6.3, 7.69], [10.98, 8.86, 2.75], [9.24, 9.5, 5.85], [4.65, 7.76, 10.64], [2.99, 10.16, 6.5], [3.41, 2.38, 1.02], [1.26, 0.97, 10.18], [6.66, 0.65, 1.78], [8.08, 8.97, 0.37], [10.19, 4.76, 2.82], [2.33, 5.1, 7.08]], "Ti": [[9.69, 7.74, 9.32], [0.04, 3.66, 10.69], [0.14, 3.24, 5.2], [6.16, 10.81, 5.16], [10.07, 1.1, 3.46], [2.09, 8.85, 9.5], [2.05, 0.64, 3.53]]}}, "density": {"method": "The volume that VASP's r²SCAN+rVV10 gave after the learned potential's quench.", "known_error": "It was 4% from the measured density (root mean square) in 45 oxide glasses and dense films.", "g_per_cm3": 7.02}, "thermal_conductivity": {"method": "Calculated by the harmonic theory of Allen and Feldman, in r²SCAN+rVV10 without spin, by our plane-wave PAW DFT code. That relaxed the cell's atoms again at its volume, to 0.003 eV/Å, and found its force constants by perturbation theory, at 500 eV and Γ. They were interpolated to 4×4×4 wavevectors, with the long-ranged forces of the Born charges. A mode's diffusivity sums its couplings to the others by the heat flux, and we gave that sum's delta function a Gaussian's standard deviation of 1.1 meV, which is four spacings of the lower half of the modes. The modes have Bose–Einstein statistics, and the structure is frozen at every temperature. Anharmonicity, the long free paths of sound waves, any electrons' heat and a film's interfaces are left out.", "known_error": "It usually reads low, and it failed its check on films. For about 55 bulk oxide glasses at room temperature, it gave a median 0.8 of the measured value, and 0.65 to 1.1 for eight in ten. About a quarter of those were measured as diffusivities, which we multiplied by our own heat capacities. For 19 oxide and nitride films the median was 0.8 too, but that range was 0.5 to 1.6, and it predicted the changes between one laboratory's films no better than assuming none. In–Zn and In–Ga–Zn oxides read 0.45 to 0.75, and no oxide of Hf or Zr could be checked. Other temperatures are nearly unchecked, and the cold values can be much lower still, as Si₃N₄'s was at 100 K.", "at_300_k_w_per_m_k": 0.696, "along_x_y_and_z_at_300_k_w_per_m_k": [0.699, 0.679, 0.711], "by_temperature_w_per_m_k": {"100 K": 0.345, "150 K": 0.475, "200 K": 0.571, "250 K": 0.643, "300 K": 0.696, "400 K": 0.767, "500 K": 0.808, "600 K": 0.833}}, "dielectric_response": {"method": "Perturbation theory in r²SCAN+rVV10 by our DFT code, on a shifted 2×2×2 mesh, with the ions' part from the harmonic modes at Γ. One soft mode can dominate that part in a cell.", "known_error": "These weren't themselves checked against measurements. In 356 oxide cells both constants were a median 2% above those of a method in VASP, whose static constant erred by about 25% against measured oxides. That one was 1.6 to 1.8 times too high for five of nine films with much La or Zr, and only 0.4 to 0.6 of the four highest measured constants, those of Nb₂O₅, SrTa₂O₆, LaLuO₃ and a bismuth borate.", "electronic_dielectric_constant": 4.55, "static_dielectric_constant": 21.3, "mean_born_charges_e": {"Ba": 3.04, "O": -2.53, "Ta": 6.26, "Ti": 5.17}}, "run_times": ["r²SCAN+rVV10 relaxation, perturbation theory with a field and Allen–Feldman sums in our DFT code (102 atoms): 646 s on 16 vCPUs (AMD EPYC)."]}